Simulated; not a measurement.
{"defect": "a vacancy of Al", "place": "3.1 Å into the Al₀.₂₅Ga₀.₇₅N from interface 1, the metal face, (0001), of Al₀.₂₅Ga₀.₇₅N under SiO₂", "stack": "SiO₂ on the polar faces of Al₀.₂₅Ga₀.₇₅N", "series": ["the Al vacancy in a stack of SiO₂ on the polar faces of Al₀.₂₅Ga₀.₇₅N, by its depth at interface 1, the metal face, (0001), of Al₀.₂₅Ga₀.₇₅N under SiO₂"], "model": "The clean cell has 266 atoms and is 11.5 × 11.5 Å in the plane. It repeats 12 Å of Al₀.₂₅Ga₀.₇₅N and 13 Å of amorphous SiO₂, with no vacuum. In the plane the Al₀.₂₅Ga₀.₇₅N has r²SCAN's lattice constant of GaN (a = 3.184 Å). About a quarter of each plane's cations are Al, at random, but its band edges are an ordered alloy's. The film is one small, fully bonded network of about 2.3 g/cm³, which stands in for the glass. Interface 1 has nine Ga–O and three Al–O bonds to the film. Interface 2 has seven N–Si and four N–Ga bonds to the film, with four Ga atoms in the film beside it. Both faces' bonding was chosen by counting electrons, to fill every bond and to offset the crystal's polarisation. The cell has one threefold Al atom and three threefold O atoms. The cell began with the bonds of a model of SiO₂ on the polar faces of GaN. That is one of 48 networks that were annealed by switching bonds under a model of springs, with six H atoms on chosen sorts of site. The learned potential PET-MAD relaxed the lowest, and r²SCAN chose among eight for a low energy, a clean gap, a small field in the channel and a usual density. The cell was aged until 47 anneals and pushes with PET-MAD proposed nothing that r²SCAN put 0.01 eV lower. r²SCAN then relaxed its atoms and its period. A real interface has many local structures, and this is only one.", "method": "Plane-wave PAW DFT in our DFT code, with waves that fade out about a cutoff of 510 eV and end at 561, the one k-point (¼, ¼, ¼) and 0.01 eV of Gaussian smearing. The meta-GGA r²SCAN and the screened hybrid HSE06 each relaxed all the atoms, at a fixed lattice. The learned potential PET-MAD, which knows no charge, relaxed 82 starts near this site and proposed 32 forms. Rough neutral single points, and then the relaxed states' orbitals, suggested which charges could be stable with the Fermi level between about -0.3 and 4.0 eV on HSE06's scale below. No charge past ±4 was tried, nor past ±2 in a cell that differs from the clean one only by an O atom or an added H. r²SCAN relaxed the likeliest forms, and some that were built by rule, with the charge +4, +3, +2, +1, 0, −1, −2 or −3. In each charge that it held, it also relaxed any new form among the lowest two that another learned potential found from those forms and 32 or more distortions. That search had two rounds, whose starts and forms are counted together, repeats included. The second had more and other distortions, and handed up to twice as many forms to r²SCAN. In the end, in the model of the images, one Gaussian and its dipole were replaced, unless that gave a lower energy, by three Gaussian charges of either sign, at the defect's centre and 4 Å above and below it, which add up to its own and are fitted to the far atoms' potential. The forms were then ranked again. HSE06 relaxed the lowest of them and further starts, with the charge +4, +3, +2, +1, 0, −1, −2 or −3. Each charge's lowest state was then solved again, in every functional, with a free spin and a search for lower electronic states. A charge counts only if it stays at the defect. Its periodic images are removed by this study's own solution of Komsa and Pasquarello's model, with a Gaussian charge and a fitted dipole between layers of calculated permittivity, lined up at the far atoms. As a check, HSE06 relaxed each state again in a cell of twice the area, without that search. A layer's band edges are calculated apart, in the same functional on a k-mesh, and lined up by the potential at its inner atoms. They are the bulk material's, and lack a thin layer's confinement, though a monolayer's are those of the lone sheet. A crystal's have r²SCAN's shift from spin–orbit coupling, which nothing else has, and a glass's lie in the tails of its bands. No energy has vibrations or temperature.", "known_errors": "Against 10 measured levels of dangling bonds at Si and SiC under SiO₂, HSE06 was 0.58 eV off on average (28% of the gap). That failed our check, as it did no better between like cases than predicting no change. On Si its +1/0 levels were on average 0.31 eV too low (28%), and its 0/−1 levels 0.13 eV too high (12%). On SiC those of a C adatom over a second-layer C, which may not be the measured centre, were 2.01 eV too high (62%). On the hollow site, which was tried afterwards, its +1/0 level was 0.43 eV too low (13%), and its 0/−1 level 0.92 eV too high (28%). Against 46 measured levels of main-group defects in bulk crystals, placed in the middle of such stacks' channels, HSE06 gave a value for 43, and was 0.13 eV off on average (7% of the gap). That missed our marks, but beat predicting no change between like cases. Against 24 measured levels of transition metals placed likewise, HSE06 was 0.18 eV off on average (13% of the gap). That passed our check. Against 9 measured levels in insulators, which are less surely assigned, HSE06 gave a value for 7, and was 0.54 eV off on average (8% of the insulator's calculated gap), mostly too low. That missed our marks, but beat predicting no change between like cases. Against 36 measured valence offsets at insulators, HSE06 was 0.73 eV off on average (36% of their size), mostly too low. That missed our marks, but beat predicting no change between like cases. HSE06's isotropic hyperfine couplings were a median of 22% from 9 measured ones. That missed our marks, but beat predicting no change between like cases. This stack's HSE06 barrier for holes from Al₀.₂₅Ga₀.₇₅N into amorphous SiO₂, at its (0001) face, is 2.27 eV (70%) under one laboratory's measurement. A 4×4 k-mesh moved r²SCAN's formation energies of seven defects by up to 0.03 eV (about 1%) in a stack on Si that is 12 Å wide, and a Si vacancy's by 0.18 eV (about 5%) in one of 11 Å. The search for forms had one round unless the method says two, and it can miss a lower one, above all in a glass. After one round, a harder search put some charge over 0.1 eV lower in r²SCAN in 18 of 70 random defects, by 0.55 eV on average (19% of those formation energies) and up to 1.3. After two, a third round did so in 8 of 50 others, by 0.47 eV on average (23% of those formation energies) and up to 1.0. A state with fewer than two unpaired electrons had our DFT code's light search for lower electronic states, and its standard one lowered none of 180 such states. In 139 defects, VASP's r²SCAN levels on the same structures differed by 0.02 eV on average (0.8% of the first layer's HSE06 gap).", "notes": ["In HSE06's charge +4, +3 and +2 a neighbouring N has moved into the vacant site and left its own, which makes another defect. So a level between such a charge and another joins two different defects.", "In HSE06 these atoms have left their sites in the clean stack, by up to 2.4 Å: in charge −3, Al84. The energies and levels of such a charge include that rearrangement.", "HSE06's charge +1 has opposed spins, and is a broken-symmetry state.", "At a level outside the gap of Al₀.₂₅Ga₀.₇₅N, one of the two charges would in time give its carrier to those bands. It stays at the defect here, since this thin cell's gap is wider or its own atoms hold it."], "conventions": "Edges, levels and orbitals count from each functional's own valence edge of Al₀.₂₅Ga₀.₇₅N, where that layer comes nearest to the defect. A formation energy has the Fermi level there, and exchanges atoms with fcc Al. A solid element has its r²SCAN structure, a dense k-mesh, and no spin unless it's Cr, Mn, Fe, Co or Ni. A hybrid's energy for a metal is a doubtful zero, as the program often warned there of an unstable state, and its search lowered Co and Ni by 0.1 to 0.3 eV an atom. Atoms keep their numbers in the clean stack. The near atoms' places count from the defect's centre, with z across the layers. Each is at its periodic image nearest that, so a bond may cross the cell's edge. An IAO charge is an atom's charge in our DFT code's intrinsic atomic orbitals. A distortion includes any shift of whole layers against each other, which so small a cell can exaggerate.", "the_site_in_the_clean_stack_in_HSE06": {"atoms": [{"atom": "Al116", "bonds_angstrom": ["N 1.904", "N 1.913", "N 1.913", "N 1.994"], "bond_angles_degrees": [106.0, 106.1, 109.0, 111.1, 111.5, 112.8], "iao_charge": 1.07}], "distances_between_its_neighbours_angstrom": [3.05, 3.05, 3.11, 3.22, 3.23, 3.25]}, "band_edges_eV": {"HSE06": {"Al₀.₂₅Ga₀.₇₅N": {"valence": 0.0, "conduction": 3.72}, "amorphous SiO₂": {"valence": -0.94, "conduction": 6.53}}, "HISS": {"Al₀.₂₅Ga₀.₇₅N": {"valence": 0.0, "conduction": 4.6}, "amorphous SiO₂": {"valence": -1.21, "conduction": 7.33}}, "TASK": {"Al₀.₂₅Ga₀.₇₅N": {"valence": 0.0, "conduction": 3.68}, "amorphous SiO₂": {"valence": -0.84, "conduction": 7.66}}, "r²SCAN": {"Al₀.₂₅Ga₀.₇₅N": {"valence": 0.0, "conduction": 2.9}, "amorphous SiO₂": {"valence": -0.69, "conduction": 5.67}}, "G₀W₀ from HSE06, in the bulk crystal, on HSE06's scale, with no like correction to the defect's levels": {"known_error": "G₀W₀'s edges aren't shown to be better than the hybrids'. It has no vertex terms or vibrations, its gap of Si is 1.41 eV, or 26% over the 1.12 measured at room temperature, and a start from r²SCAN made seven crystals' gaps 6 to 15% narrower.", "Al₀.₂₅Ga₀.₇₅N": {"valence": -0.83, "conduction": 3.65}}}, "lowest held charges as the Fermi level rises through the gap of Al₀.₂₅Ga₀.₇₅N": {"HSE06": ["+3", "0", "−1", "−2", "−3"], "HISS": ["+4", "+3", "+1", "0", "−1", "−2", "−3"], "TASK": ["+3", "0", "−1", "−2", "−3"], "r²SCAN": ["+3", "+1", "0", "−1", "−2", "−3"]}, "charge_transition_levels": [{"charges": "+4/+3", "eV": {"HSE06": -0.05, "HISS": 0.46, "TASK": -1.09, "r²SCAN": -0.67}, "against Al₀.₂₅Ga₀.₇₅N": {"under the valence edge": ["HSE06", "TASK", "r²SCAN"], "in the gap": ["HISS"]}, "in_HSE06": {"both_charges_can_be_the_lowest": true, "mass_weighted_distortion_angstrom_root_u": 5.3, "note": "The two charges differ in their bonds, so the distortion and any relaxation energy include that rebonding, which may have a barrier.", "from the edges of Al₀.₂₅Ga₀.₇₅N, eV": {"over_valence": -0.05, "under_conduction": 3.77}, "from the edges of amorphous SiO₂, eV": {"over_valence": 0.89, "under_conduction": 6.59}, "at the fixed atoms of charge +4": {"vertical_level_eV": 0.99, "relaxation_energy_eV": 1.05}, "at the fixed atoms of charge +3": {"vertical_level_eV": -1.09, "relaxation_energy_eV": 1.04}, "eV in a cell of twice the area": 0.03}}, {"charges": "+3/+2", "eV": {"HSE06": 1.04, "HISS": 1.39, "TASK": 0.64, "r²SCAN": 0.43}, "against Al₀.₂₅Ga₀.₇₅N": {"in the gap": ["HSE06", "HISS", "TASK", "r²SCAN"]}, "in_HSE06": {"both_charges_can_be_the_lowest": false, "note": "The two charges differ in their bonds, so the distortion and any relaxation energy include that rebonding, which may have a barrier.", "from the edges of Al₀.₂₅Ga₀.₇₅N, eV": {"over_valence": 1.04, "under_conduction": 2.68}, "from the edges of amorphous SiO₂, eV": {"over_valence": 1.98, "under_conduction": 5.49}, "at the fixed atoms of charge +3": {"vertical_level_eV": 2.01, "relaxation_energy_eV": 0.97}, "at the fixed atoms of charge +2": {"vertical_level_eV": -0.13, "relaxation_energy_eV": 1.17}, "eV in a cell of twice the area": 1.07}}, {"charges": "+3/+1", "eV": {"HSE06": 0.8, "HISS": 0.8, "TASK": 0.35, "r²SCAN": 0.13}, "against Al₀.₂₅Ga₀.₇₅N": {"in the gap": ["HSE06", "HISS", "TASK", "r²SCAN"]}}, {"charges": "+3/0", "eV": {"HSE06": 0.79, "HISS": 0.95, "TASK": 0.29, "r²SCAN": 0.14}, "against Al₀.₂₅Ga₀.₇₅N": {"in the gap": ["HSE06", "HISS", "TASK", "r²SCAN"]}, "in_HSE06": {"both_charges_can_be_the_lowest": true, "mass_weighted_distortion_angstrom_root_u": 12.6, "note": "The two charges differ in their bonds, so the distortion and any relaxation energy include that rebonding, which may have a barrier.", "from the edges of Al₀.₂₅Ga₀.₇₅N, eV": {"over_valence": 0.79, "under_conduction": 2.93}, "from the edges of amorphous SiO₂, eV": {"over_valence": 1.72, "under_conduction": 5.75}, "eV in a cell of twice the area": 0.78}}, {"charges": "+2/+1", "eV": {"HSE06": 0.56, "HISS": 0.21, "TASK": 0.07, "r²SCAN": -0.17}, "against Al₀.₂₅Ga₀.₇₅N": {"in the gap": ["HSE06", "HISS", "TASK"], "under the valence edge": ["r²SCAN"]}, "in_HSE06": {"both_charges_can_be_the_lowest": false, "mass_weighted_distortion_angstrom_root_u": 10.8, "note": "The two charges differ in their bonds, so the distortion and any relaxation energy include that rebonding, which may have a barrier.", "from the edges of Al₀.₂₅Ga₀.₇₅N, eV": {"over_valence": 0.56, "under_conduction": 3.16}, "from the edges of amorphous SiO₂, eV": {"over_valence": 1.5, "under_conduction": 5.97}, "at the fixed atoms of charge +2": {"vertical_level_eV": 2.4, "relaxation_energy_eV": 1.84}, "eV in a cell of twice the area": 0.52}}, {"charges": "+1/0", "eV": {"HSE06": 0.75, "HISS": 1.25, "TASK": 0.16, "r²SCAN": 0.16}, "against Al₀.₂₅Ga₀.₇₅N": {"in the gap": ["HSE06", "HISS", "TASK", "r²SCAN"]}, "in_HSE06": {"both_charges_can_be_the_lowest": false, "from the edges of Al₀.₂₅Ga₀.₇₅N, eV": {"over_valence": 0.75, "under_conduction": 2.97}, "from the edges of amorphous SiO₂, eV": {"over_valence": 1.69, "under_conduction": 5.78}, "at the fixed atoms of charge +1": {"vertical_level_eV": 1.31, "relaxation_energy_eV": 0.55}, "at the fixed atoms of charge 0": {"vertical_level_eV": 0.07, "relaxation_energy_eV": 0.68}, "eV in a cell of twice the area": 0.77}}, {"charges": "0/−1", "eV": {"HSE06": 1.37, "HISS": 1.8, "TASK": 0.52, "r²SCAN": 0.89}, "against Al₀.₂₅Ga₀.₇₅N": {"in the gap": ["HSE06", "HISS", "TASK", "r²SCAN"]}, "in_HSE06": {"both_charges_can_be_the_lowest": true, "mass_weighted_distortion_angstrom_root_u": 12.2, "that without the shift of the whole Al₀.₂₅Ga₀.₇₅N against the rest": 10.8, "note": "The two charges differ in their bonds, so the distortion and any relaxation energy include that rebonding, which may have a barrier.", "from the edges of Al₀.₂₅Ga₀.₇₅N, eV": {"over_valence": 1.37, "under_conduction": 2.35}, "from the edges of amorphous SiO₂, eV": {"over_valence": 2.31, "under_conduction": 5.16}, "at the fixed atoms of charge 0": {"vertical_level_eV": 2.17, "relaxation_energy_eV": 0.79}, "at the fixed atoms of charge −1": {"vertical_level_eV": 0.66, "relaxation_energy_eV": 0.72}, "eV in a cell of twice the area": 1.37}}, {"charges": "−1/−2", "eV": {"HSE06": 2.03, "HISS": 2.55, "TASK": 1.42, "r²SCAN": 1.52}, "against Al₀.₂₅Ga₀.₇₅N": {"in the gap": ["HSE06", "HISS", "TASK", "r²SCAN"]}, "in_HSE06": {"both_charges_can_be_the_lowest": true, "from the edges of Al₀.₂₅Ga₀.₇₅N, eV": {"over_valence": 2.03, "under_conduction": 1.69}, "from the edges of amorphous SiO₂, eV": {"over_valence": 2.96, "under_conduction": 4.51}, "at the fixed atoms of charge −1": {"vertical_level_eV": 2.7, "relaxation_energy_eV": 0.68}, "at the fixed atoms of charge −2": {"vertical_level_eV": 1.35, "relaxation_energy_eV": 0.68}, "eV in a cell of twice the area": 1.99}}, {"charges": "−2/−3", "eV": {"HSE06": 2.49, "HISS": 2.91, "TASK": 1.98, "r²SCAN": 2.01}, "against Al₀.₂₅Ga₀.₇₅N": {"in the gap": ["HSE06", "HISS", "TASK", "r²SCAN"]}, "in_HSE06": {"both_charges_can_be_the_lowest": true, "mass_weighted_distortion_angstrom_root_u": 13.0, "note": "The two charges differ in their bonds, so the distortion and any relaxation energy include that rebonding, which may have a barrier.", "from the edges of Al₀.₂₅Ga₀.₇₅N, eV": {"over_valence": 2.49, "under_conduction": 1.23}, "from the edges of amorphous SiO₂, eV": {"over_valence": 3.43, "under_conduction": 4.04}, "at the fixed atoms of charge −2": {"vertical_level_eV": 3.26, "relaxation_energy_eV": 0.77}, "at the fixed atoms of charge −3": {"vertical_level_eV": 1.43, "relaxation_energy_eV": 1.06}, "eV in a cell of twice the area": 2.54}}], "U = E(q+1) + E(q−1) − 2E(q), in eV, by q": {"+3": {"HSE06": 1.1, "HISS": 0.94, "TASK": 1.72, "r²SCAN": 1.1}, "+2": {"HSE06": -0.48, "HISS": -1.18, "TASK": -0.56, "r²SCAN": -0.6}, "+1": {"HSE06": 0.19, "HISS": 1.04, "TASK": 0.08, "r²SCAN": 0.33}, "0": {"HSE06": 0.62, "HISS": 0.55, "TASK": 0.37, "r²SCAN": 0.72}, "−1": {"HSE06": 0.65, "HISS": 0.75, "TASK": 0.9, "r²SCAN": 0.63}, "−2": {"HSE06": 0.47, "HISS": 0.36, "TASK": 0.55, "r²SCAN": 0.49}}, "charge_states": [{"charge": "+4", "formation_energy_eV": {"HSE06": 6.72, "HISS": 5.83, "r²SCAN": 9.04}, "in_HSE06": {"net_spin_moment_mu_B": 1, "atoms": [{"atom": "N102", "bonds_angstrom": {"N98": 1.262, "N99": 1.416}, "bond_angles_degrees": [123.5], "iao_charge": 0.07, "iao_charge_in_the_clean_stack": -0.91}, {"atom": "N99", "bonds_angstrom": {"N102": 1.416, "Ga111": 2.018, "Al84": 2.038, "Ga117": 2.242}, "bond_angles_degrees": [98.4, 100.8, 105.0, 109.0, 119.8, 121.1], "iao_charge": -0.57, "iao_charge_in_the_clean_stack": -0.96}, {"atom": "N98", "bonds_angstrom": {"N102": 1.262, "Ga110": 2.072, "Al113": 2.212}, "bond_angles_degrees": [99.6, 127.9, 130.6], "iao_charge": -0.37, "iao_charge_in_the_clean_stack": -0.95}, {"atom": "N131", "bonds_angstrom": {"Al144": 1.939, "Ga147": 1.984, "Ga143": 1.996}, "bond_angles_degrees": [114.8, 120.1, 124.7], "iao_charge": -0.6, "iao_charge_in_the_clean_stack": -0.94}, {"atom": "Ga83", "bonds_angstrom": {"N68": 1.868, "N65": 1.869, "N71": 1.884}, "bond_angles_degrees": [116.5, 118.5, 121.3], "iao_charge": 0.9, "iao_charge_in_the_clean_stack": 0.85}, {"atom": "Ga87", "bonds_angstrom": {"N74": 1.864, "N73": 1.866, "N71": 1.882}, "bond_angles_degrees": [117.8, 120.1, 120.1], "iao_charge": 0.91, "iao_charge_in_the_clean_stack": 0.85}, {"atom": "Ga118", "bonds_angstrom": {"N133": 1.86, "N104": 1.882, "N101": 1.889}, "bond_angles_degrees": [117.0, 117.4, 120.4], "iao_charge": 0.89, "iao_charge_in_the_clean_stack": 0.84}, {"atom": "Ga119", "bonds_angstrom": {"N134": 1.849, "N105": 1.865, "N94": 1.885}, "bond_angles_degrees": [116.4, 117.2, 121.3], "iao_charge": 0.9, "iao_charge_in_the_clean_stack": 0.85}], "distances_across_the_defect_angstrom": {"N102–N98": 1.26, "N102–N99": 1.42, "N99–N98": 2.36, "N102–N131": 3.22, "N98–N131": 3.4, "N99–N131": 3.7}, "new_bonds_angstrom": {"N98–N102": 1.26, "N99–N102": 1.42}, "broken_bonds_angstrom": {"Ga83–N98": 2.83, "Ga87–N102": 3.37, "N102–Ga118": 3.7, "N102–Ga119": 3.78}, "largest_move_of_a_host_atom_angstrom": {"within 5 Å": 1.97, "beyond": 0.22}, "hirshfeld_spins": {"N131": 0.81}, "hyperfine_couplings_MHz": [{"atom": "Ga147", "isotope": "Ga-69", "isotropic": -115.4, "principal_values": [-119.5, -115.7, -111.1]}, {"atom": "N131", "isotope": "N-14", "isotropic": 31.2, "principal_values": [-9.9, -9.3, 112.8]}, {"atom": "Ga143", "isotope": "Ga-69", "isotropic": -104.5, "principal_values": [-108.5, -103.9, -101.0]}, {"atom": "Al144", "isotope": "Al-27", "isotropic": -32.2, "principal_values": [-33.7, -33.3, -29.7]}], "localised_orbitals": [{"eV": 0.86, "spin": "down", "filling": 0.0, "share_on_the_near_atoms": 0.89, "largest_shares": {"N131": 0.7}}, {"eV": 1.52, "spin": "up", "filling": 0.0, "share_on_the_near_atoms": 0.79, "largest_shares": {"N102": 0.36, "N98": 0.24, "N99": 0.07}}, {"eV": 1.56, "spin": "down", "filling": 0.0, "share_on_the_near_atoms": 0.78, "largest_shares": {"N102": 0.34, "N98": 0.22, "N99": 0.06}}], "included_correction_for_periodic_images_eV": 1.85, "near_atoms_angstrom": {"N102": [-0.16, -0.08, -0.56], "N98": [-0.44, -1.31, -0.42], "N99": [-1.14, 0.91, -0.8], "N131": [-0.09, 0.1, 2.65], "Ga117": [-0.8, 3.0, -0.07], "Al113": [0.95, -2.96, 0.07], "Ga111": [-3.04, 0.69, -0.17], "Ga110": [-2.25, -2.26, -0.08], "Ga147": [1.84, 0.56, 2.63], "Al84": [-1.28, 1.23, -2.81], "Ga143": [-0.49, -1.85, 2.82], "Al144": [-1.54, 1.4, 2.72], "N71": [0.0, 0.04, -3.5], "Ga118": [3.37, -0.96, 0.11], "Ga119": [2.38, 2.66, -0.03], "N101": [2.61, -2.5, -0.69], "N134": [2.28, 2.28, 1.77], "Ga83": [-0.42, -1.77, -3.22], "Ga87": [1.79, 0.52, -3.23], "N133": [3.11, -0.75, 1.94], "N94": [0.92, 3.58, -0.78], "N74": [2.23, 2.34, -3.3], "N65": [-2.22, -2.25, -3.4], "N68": [0.94, -3.04, -3.38], "N73": [3.14, -0.77, -3.34], "N104": [4.87, -0.2, -0.74], "N105": [4.08, 2.78, -0.79]}}, "change of HSE06's formation energy in a cell of twice the area, eV": -0.08, "higher_forms_without_the_electronic_search": {"r²SCAN": [{"eV_higher": 0.03, "net_spin_moment_mu_B": 1, "new_bonds_angstrom": {"N98–N102": 1.35, "N99–N102": 1.33}, "broken_bonds_angstrom": {"Ga87–N102": 3.84, "N99–Ga117": 2.4, "N102–Ga118": 3.95, "N102–Ga119": 4.02}}, {"eV_higher": 0.13, "net_spin_moment_mu_B": 1, "new_bonds_angstrom": {"N98–N102": 1.27, "N99–N102": 1.43}, "broken_bonds_angstrom": {"Ga83–N98": 2.79, "Ga87–N102": 3.35, "N102–Ga118": 3.67, "N102–Ga119": 3.75}}]}}, {"charge": "+3", "formation_energy_eV": {"HSE06": 6.67, "HISS": 6.29, "r²SCAN": 8.37}, "in_HSE06": {"net_spin_moment_mu_B": 0, "atoms": [{"atom": "N102", "bonds_angstrom": {"N98": 1.117}, "iao_charge": 0.15, "iao_charge_in_the_clean_stack": -0.91}, {"atom": "N99", "bonds_angstrom": {"Al84": 1.836, "Ga111": 1.877, "Ga117": 1.891}, "bond_angles_degrees": [108.0, 112.1, 115.2], "iao_charge": -0.92, "iao_charge_in_the_clean_stack": -0.96}, {"atom": "N98", "bonds_angstrom": {"N102": 1.117, "Al113": 2.285}, "bond_angles_degrees": [121.4], "iao_charge": -0.09, "iao_charge_in_the_clean_stack": -0.95}, {"atom": "N131", "bonds_angstrom": {"Al144": 1.839, "Ga147": 1.883, "Ga143": 1.888}, "bond_angles_degrees": [113.0, 120.1, 123.4], "iao_charge": -0.97, "iao_charge_in_the_clean_stack": -0.94}, {"atom": "Ga83", "bonds_angstrom": {"N65": 1.869, "N68": 1.875, "N71": 1.883}, "bond_angles_degrees": [117.1, 120.0, 120.9], "iao_charge": 0.89, "iao_charge_in_the_clean_stack": 0.85}, {"atom": "Ga87", "bonds_angstrom": {"N74": 1.864, "N73": 1.875, "N71": 1.881}, "bond_angles_degrees": [117.6, 120.0, 120.7], "iao_charge": 0.9, "iao_charge_in_the_clean_stack": 0.85}, {"atom": "Ga110", "bonds_angstrom": {"N93": 1.869, "N125": 1.9, "N96": 1.907}, "bond_angles_degrees": [114.1, 118.0, 118.6], "iao_charge": 0.86, "iao_charge_in_the_clean_stack": 0.84}, {"atom": "Ga118", "bonds_angstrom": {"N133": 1.851, "N104": 1.888, "N101": 1.905}, "bond_angles_degrees": [116.5, 118.1, 121.5], "iao_charge": 0.89, "iao_charge_in_the_clean_stack": 0.84}], "distances_across_the_defect_angstrom": {"N102–N98": 1.12, "N102–N99": 2.39, "N102–N131": 2.79, "N99–N98": 3.04, "N98–N131": 3.26, "N99–N131": 3.81}, "new_bonds_angstrom": {"N98–N102": 1.12}, "broken_bonds_angstrom": {"Ga83–N98": 2.89, "Ga87–N102": 3.51, "N98–Ga110": 2.49, "N102–Ga118": 3.29, "N102–Ga119": 3.71}, "largest_move_of_a_host_atom_angstrom": {"within 5 Å": 1.81, "beyond": 0.3}, "localised_orbitals": [{"eV": -0.88, "spin": "both", "filling": 1.0, "share_on_the_near_atoms": 0.69, "largest_shares": {"N99": 0.49}}, {"eV": -0.54, "spin": "both", "filling": 1.0, "share_on_the_near_atoms": 0.82, "largest_shares": {"N131": 0.66}}, {"eV": 1.73, "spin": "both", "filling": 0.0, "share_on_the_near_atoms": 0.74, "largest_shares": {"N102": 0.27, "N98": 0.17, "Ga118": 0.09, "Ga119": 0.05}}, {"eV": 2.25, "spin": "both", "filling": 0.0, "share_on_the_near_atoms": 0.74, "largest_shares": {"N102": 0.34, "N98": 0.24, "Ga83": 0.07}}, {"eV": 2.61, "spin": "both", "filling": 0.0, "share_on_the_near_atoms": 0.57, "largest_shares": {"N102": 0.17, "Ga119": 0.11, "N98": 0.11, "Ga118": 0.07}}], "included_correction_for_periodic_images_eV": 0.9, "near_atoms_angstrom": {"N102": [0.19, -0.39, -0.25], "N98": [-0.17, -1.43, -0.41], "N99": [-1.34, 1.33, -0.9], "N131": [-0.1, 0.08, 2.49], "Ga111": [-2.99, 0.78, -0.2], "Ga117": [-0.88, 2.98, -0.11], "Ga147": [1.72, 0.53, 2.64], "Al144": [-1.46, 1.31, 2.61], "Al84": [-1.33, 1.31, -2.74], "Ga143": [-0.44, -1.74, 2.83], "Ga110": [-2.44, -2.38, 0.01], "Al113": [1.11, -3.23, 0.18], "N71": [-0.04, 0.07, -3.48], "Ga119": [2.33, 2.64, -0.03], "Ga118": [3.39, -1.01, 0.15], "N125": [-2.23, -2.27, 1.89], "N96": [-3.46, -1.03, -0.86], "N101": [2.63, -2.55, -0.67], "Ga87": [1.77, 0.54, -3.24], "Ga83": [-0.44, -1.75, -3.27], "N133": [3.12, -0.76, 1.96], "N73": [3.11, -0.76, -3.32], "N74": [2.21, 2.35, -3.32], "N68": [0.93, -3.03, -3.38], "N65": [-2.24, -2.25, -3.41], "N93": [-2.59, -4.07, -0.78], "N104": [4.86, -0.22, -0.74]}}, "change of HSE06's formation energy in a cell of twice the area, eV": 0.0, "higher_forms_without_the_electronic_search": {"HSE06": [{"eV_higher": 0.29, "net_spin_moment_mu_B": 0, "new_bonds_angstrom": {"N39–Al84": 2.33, "N99–N102": 1.11}, "broken_bonds_angstrom": {"Al84–N99": 2.91, "Ga87–N102": 3.42, "N99–Ga117": 2.46, "N102–Ga118": 3.78, "N102–Ga119": 3.33}}], "r²SCAN": [{"eV_higher": 0.19, "net_spin_moment_mu_B": 0, "new_bonds_angstrom": {"N98–N102": 1.36, "N99–N102": 1.38}, "broken_bonds_angstrom": {"Ga87–N102": 3.44, "N102–Ga118": 3.68, "N102–Ga119": 3.75}}, {"eV_higher": 0.25, "net_spin_moment_mu_B": 0, "new_bonds_angstrom": {"N99–N102": 1.15}, "broken_bonds_angstrom": {"Al84–N99": 2.5, "Ga87–N102": 3.51, "N99–Ga117": 2.42, "N102–Ga118": 3.81, "N102–Ga119": 3.37}}]}}, {"charge": "+2", "formation_energy_eV": {"HSE06": 7.71, "HISS": 7.68, "r²SCAN": 8.8}, "in_HSE06": {"net_spin_moment_mu_B": 1, "atoms": [{"atom": "N102", "bonds_angstrom": {"N98": 1.211}, "iao_charge": 0.0, "iao_charge_in_the_clean_stack": -0.91}, {"atom": "N99", "bonds_angstrom": {"Al84": 1.84, "Ga111": 1.882, "Ga117": 1.898}, "bond_angles_degrees": [107.2, 111.4, 114.7], "iao_charge": -0.9, "iao_charge_in_the_clean_stack": -0.96}, {"atom": "N98", "bonds_angstrom": {"N102": 1.211, "Ga83": 2.143, "Ga110": 2.167, "Al113": 2.256}, "bond_angles_degrees": [99.7, 102.8, 107.1, 111.6, 111.8, 122.9], "iao_charge": -0.32, "iao_charge_in_the_clean_stack": -0.95}, {"atom": "N131", "bonds_angstrom": {"Al144": 1.821, "Ga147": 1.871, "Ga143": 1.88}, "bond_angles_degrees": [113.6, 120.4, 124.5], "iao_charge": -0.98, "iao_charge_in_the_clean_stack": -0.94}, {"atom": "Ga87", "bonds_angstrom": {"N74": 1.873, "N71": 1.876, "N73": 1.881}, "bond_angles_degrees": [118.2, 118.4, 120.3], "iao_charge": 0.9, "iao_charge_in_the_clean_stack": 0.85}, {"atom": "Ga118", "bonds_angstrom": {"N133": 1.854, "N104": 1.892, "N101": 1.902}, "bond_angles_degrees": [116.6, 118.1, 120.5], "iao_charge": 0.89, "iao_charge_in_the_clean_stack": 0.84}, {"atom": "Ga119", "bonds_angstrom": {"N134": 1.841, "N105": 1.872, "N94": 1.881}, "bond_angles_degrees": [116.0, 118.0, 120.2], "iao_charge": 0.9, "iao_charge_in_the_clean_stack": 0.85}], "distances_across_the_defect_angstrom": {"N102–N98": 1.21, "N102–N99": 2.39, "N99–N98": 3.05, "N102–N131": 3.07, "N98–N131": 3.76, "N99–N131": 3.84}, "new_bonds_angstrom": {"N98–N102": 1.21}, "broken_bonds_angstrom": {"Ga87–N102": 3.36, "N102–Ga118": 3.32, "N102–Ga119": 3.9}, "largest_move_of_a_host_atom_angstrom": {"within 5 Å": 1.91, "beyond": 0.3}, "hirshfeld_spins": {"N102": 0.57, "N98": 0.19}, "hyperfine_couplings_MHz": [{"atom": "Ga83", "isotope": "Ga-69", "isotropic": 247.3, "principal_values": [222.1, 222.8, 297.0]}, {"atom": "Ga110", "isotope": "Ga-69", "isotropic": 165.3, "principal_values": [146.2, 146.7, 202.9]}, {"atom": "N102", "isotope": "N-14", "isotropic": 21.9, "principal_values": [-16.0, -8.7, 90.3]}, {"atom": "N98", "isotope": "N-14", "isotropic": -4.6, "principal_values": [-14.4, -11.7, 12.4]}], "localised_orbitals": [{"eV": -0.54, "spin": "up", "filling": 1.0, "share_on_the_near_atoms": 0.71, "largest_shares": {"N99": 0.47, "N98": 0.07}}, {"eV": -0.4, "spin": "up", "filling": 1.0, "share_on_the_near_atoms": 0.74, "largest_shares": {"N131": 0.28, "N102": 0.2, "N98": 0.15, "O229": 0.05}}, {"eV": 0.02, "spin": "down", "filling": 1.0, "share_on_the_near_atoms": 0.84, "largest_shares": {"N131": 0.69}}, {"eV": 0.24, "spin": "up", "filling": 1.0, "share_on_the_near_atoms": 0.84, "largest_shares": {"N131": 0.42, "N102": 0.2, "N98": 0.11}}, {"eV": 2.16, "spin": "up", "filling": 0.0, "share_on_the_near_atoms": 0.78, "largest_shares": {"N102": 0.33, "N98": 0.15, "N99": 0.09, "Ga118": 0.07}}, {"eV": 2.28, "spin": "down", "filling": 0.0, "share_on_the_near_atoms": 0.6, "largest_shares": {"N102": 0.22, "Ga118": 0.12, "Ga87": 0.1, "Ga119": 0.1}}, {"eV": 2.72, "spin": "down", "filling": 0.0, "share_on_the_near_atoms": 0.84, "largest_shares": {"N102": 0.45, "N98": 0.17}}], "included_correction_for_periodic_images_eV": 0.35, "near_atoms_angstrom": {"N102": [0.13, -0.56, -0.44], "N98": [-0.36, -1.61, -0.79], "N99": [-1.31, 1.3, -0.9], "N131": [-0.11, 0.1, 2.55], "Ga111": [-2.98, 0.77, -0.21], "Ga117": [-0.87, 2.97, -0.11], "Ga147": [1.71, 0.53, 2.63], "Ga110": [-2.26, -2.33, -0.04], "Al144": [-1.46, 1.31, 2.61], "Al84": [-1.31, 1.29, -2.74], "Al113": [1.02, -3.15, 0.11], "Ga143": [-0.46, -1.73, 2.82], "Ga83": [-0.43, -1.76, -2.93], "N71": [-0.04, 0.04, -3.47], "Ga118": [3.37, -1.0, 0.13], "Ga119": [2.33, 2.64, -0.03], "N134": [2.26, 2.27, 1.77], "Ga87": [1.75, 0.52, -3.18], "N101": [2.62, -2.55, -0.68], "N133": [3.11, -0.76, 1.95], "N94": [0.89, 3.59, -0.79], "N74": [2.21, 2.33, -3.31], "N73": [3.11, -0.76, -3.32], "N104": [4.86, -0.23, -0.74], "N105": [4.04, 2.76, -0.78]}}, "change of HSE06's formation energy in a cell of twice the area, eV": 0.03, "higher_forms_without_the_electronic_search": {"r²SCAN": [{"eV_higher": 0.18, "net_spin_moment_mu_B": 1, "new_bonds_angstrom": {"N98–N102": 1.25}, "broken_bonds_angstrom": {"N98–Ga110": 3.28, "N102–Ga119": 3.36}}, {"eV_higher": 0.33, "net_spin_moment_mu_B": 1, "new_bonds_angstrom": {"N98–N102": 1.35, "N99–N102": 1.34}, "broken_bonds_angstrom": {"Ga87–N102": 3.49, "N99–Ga117": 2.38, "N102–Ga118": 3.62, "N102–Ga119": 3.65}}, {"eV_higher": 0.39, "net_spin_moment_mu_B": 1, "new_bonds_angstrom": {"N99–N102": 1.25}, "broken_bonds_angstrom": {"N99–Ga111": 3.26, "N102–Ga118": 3.43}}, {"eV_higher": 1.16, "net_spin_moment_mu_B": 1, "new_bonds_angstrom": {"N95–N98": 1.7}, "broken_bonds_angstrom": {"N95–Ga112": 2.99}}]}}, {"charge": "+1", "formation_energy_eV": {"HSE06": 8.27, "HISS": 7.89, "r²SCAN": 8.63}, "in_HSE06": {"net_spin_moment_mu_B": 0, "atoms": [{"atom": "N102", "bonds_angstrom": {"Ga119": 1.931, "Ga87": 1.943, "Ga118": 1.944}, "bond_angles_degrees": [113.5, 114.4, 118.2], "iao_charge": -0.58, "iao_charge_in_the_clean_stack": -0.91}, {"atom": "N99", "bonds_angstrom": {"Al84": 1.907, "Ga111": 1.919, "Ga117": 1.941}, "bond_angles_degrees": [113.9, 114.1, 118.7], "iao_charge": -0.62, "iao_charge_in_the_clean_stack": -0.96}, {"atom": "N98", "bonds_angstrom": {"Al113": 1.903, "Ga110": 1.927, "Ga83": 1.97}, "bond_angles_degrees": [112.0, 115.1, 120.2], "iao_charge": -0.62, "iao_charge_in_the_clean_stack": -0.95}, {"atom": "N131", "bonds_angstrom": {"Al144": 1.947, "Ga143": 2.001, "Ga147": 2.007}, "bond_angles_degrees": [113.7, 121.2, 124.7], "iao_charge": -0.6, "iao_charge_in_the_clean_stack": -0.94}], "distances_across_the_defect_angstrom": {"N102–N98": 3.55, "N102–N99": 3.56, "N99–N98": 3.64, "N99–N131": 4.03, "N98–N131": 4.06, "N102–N131": 4.08}, "largest_move_of_a_host_atom_angstrom": {"within 5 Å": 0.65, "beyond": 0.19}, "hirshfeld_spins": {"N131": 0.82, "N102": -0.77, "N98": -0.76, "N99": 0.75}, "localised_orbitals": [{"eV": 1.38, "spin": "up", "filling": 0.0, "share_on_the_near_atoms": 0.82, "largest_shares": {"N98": 0.44, "N102": 0.26}}, {"eV": 1.38, "spin": "down", "filling": 0.0, "share_on_the_near_atoms": 0.83, "largest_shares": {"N99": 0.6, "N131": 0.1}}, {"eV": 1.84, "spin": "down", "filling": 0.0, "share_on_the_near_atoms": 0.87, "largest_shares": {"N131": 0.66, "N99": 0.11}}], "included_correction_for_periodic_images_eV": 0.12, "near_atoms_angstrom": {"N99": [-1.44, 1.44, -0.93], "N98": [-0.41, -2.05, -0.8], "N102": [2.0, 0.55, -0.84], "N131": [-0.1, 0.1, 2.63], "Ga111": [-3.07, 0.74, -0.2], "Ga110": [-2.19, -2.33, -0.11], "Ga117": [-0.85, 3.09, -0.09], "Ga118": [3.13, -0.81, -0.02], "Ga119": [2.25, 2.33, -0.13], "Al113": [0.95, -3.1, 0.02], "Ga147": [1.86, 0.55, 2.63], "Ga83": [-0.42, -1.78, -2.75], "Ga87": [1.77, 0.51, -2.77], "Al84": [-1.3, 1.27, -2.82], "Ga143": [-0.47, -1.86, 2.77], "N71": [-0.01, 0.02, -3.38], "Al144": [-1.54, 1.4, 2.67]}}, "change of HSE06's formation energy in a cell of twice the area, eV": -0.02, "higher_forms_without_the_electronic_search": {"HSE06": [{"eV_higher": 0.03, "net_spin_moment_mu_B": 4}], "r²SCAN": [{"eV_higher": 0.04, "net_spin_moment_mu_B": 4}, {"eV_higher": 0.55, "net_spin_moment_mu_B": 0, "new_bonds_angstrom": {"N98–N102": 1.25}, "broken_bonds_angstrom": {"N98–Ga110": 3.29, "N102–Ga119": 3.36}}, {"eV_higher": 0.59, "net_spin_moment_mu_B": 0, "new_bonds_angstrom": {"N98–N102": 1.15}, "broken_bonds_angstrom": {"Ga83–N98": 2.71, "Ga87–N102": 3.22, "N102–Ga118": 3.09, "N102–Ga119": 3.49}}, {"eV_higher": 0.72, "net_spin_moment_mu_B": 0, "new_bonds_angstrom": {"N99–N102": 1.25}, "broken_bonds_angstrom": {"N99–Ga111": 3.26, "N102–Ga118": 3.42}}, {"eV_higher": 0.86, "net_spin_moment_mu_B": 0, "new_bonds_angstrom": {"N98–N102": 1.38, "N99–N102": 1.39}, "broken_bonds_angstrom": {"Ga87–N102": 3.17, "N102–Ga118": 3.41, "N102–Ga119": 3.42}}, {"eV_higher": 0.9, "net_spin_moment_mu_B": 2, "new_bonds_angstrom": {"N98–N102": 1.32}, "broken_bonds_angstrom": {"Ga87–N102": 3.18, "N102–Ga118": 2.88, "N102–Ga119": 3.8}}, {"eV_higher": 1.65, "net_spin_moment_mu_B": 0}, {"eV_higher": 1.79, "net_spin_moment_mu_B": 0, "new_bonds_angstrom": {"N99–Al144": 2.11}, "broken_bonds_angstrom": {"Al144–O154": 3.86}}, {"eV_higher": 1.98, "net_spin_moment_mu_B": 0, "new_bonds_angstrom": {"N95–N98": 1.69}, "broken_bonds_angstrom": {"N95–Ga112": 3.01}}]}}, {"charge": "0", "formation_energy_eV": {"HSE06": 9.03, "HISS": 9.14, "r²SCAN": 8.79}, "in_HSE06": {"net_spin_moment_mu_B": 3, "atoms": [{"atom": "N102", "bonds_angstrom": {"Ga119": 1.924, "Ga87": 1.93, "Ga118": 1.935}, "bond_angles_degrees": [113.1, 114.8, 118.6], "iao_charge": -0.59, "iao_charge_in_the_clean_stack": -0.91}, {"atom": "N99", "bonds_angstrom": {"Al84": 1.83, "Ga111": 1.858, "Ga117": 1.872}, "bond_angles_degrees": [110.3, 110.8, 114.4], "iao_charge": -0.95, "iao_charge_in_the_clean_stack": -0.96}, {"atom": "N98", "bonds_angstrom": {"Al113": 1.896, "Ga110": 1.919, "Ga83": 1.957}, "bond_angles_degrees": [111.8, 115.1, 120.6], "iao_charge": -0.63, "iao_charge_in_the_clean_stack": -0.95}, {"atom": "N131", "bonds_angstrom": {"Al144": 1.944, "Ga143": 1.994, "Ga147": 1.998}, "bond_angles_degrees": [114.0, 121.1, 124.7], "iao_charge": -0.61, "iao_charge_in_the_clean_stack": -0.94}], "distances_across_the_defect_angstrom": {"N102–N99": 3.41, "N99–N98": 3.49, "N102–N98": 3.53, "N99–N131": 3.91, "N98–N131": 4.05, "N102–N131": 4.08}, "largest_move_of_a_host_atom_angstrom": {"within 5 Å": 0.64, "beyond": 0.18}, "hirshfeld_spins": {"N131": 0.81, "N102": 0.75, "N98": 0.74}, "hyperfine_couplings_MHz": [{"atom": "N102", "isotope": "N-14", "isotropic": 12.1, "principal_values": [-0.8, -0.7, 37.8]}, {"atom": "N131", "isotope": "N-14", "isotropic": 10.4, "principal_values": [-3.3, -3.1, 37.5]}, {"atom": "N98", "isotope": "N-14", "isotropic": 11.1, "principal_values": [-1.7, -1.5, 36.6]}, {"atom": "Al144", "isotope": "Al-27", "isotropic": -10.5, "principal_values": [-11.1, -10.9, -9.6]}], "localised_orbitals": [{"eV": 0.07, "spin": "up", "filling": 1.0, "share_on_the_near_atoms": 0.68, "largest_shares": {"N99": 0.56}}, {"eV": 0.34, "spin": "down", "filling": 1.0, "share_on_the_near_atoms": 0.76, "largest_shares": {"N99": 0.56}}, {"eV": 1.9, "spin": "down", "filling": 0.0, "share_on_the_near_atoms": 0.83, "largest_shares": {"N98": 0.36, "N102": 0.16, "N131": 0.11, "N99": 0.1}}, {"eV": 2.27, "spin": "down", "filling": 0.0, "share_on_the_near_atoms": 0.88, "largest_shares": {"N131": 0.59, "N98": 0.17}}, {"eV": 2.36, "spin": "down", "filling": 0.0, "share_on_the_near_atoms": 0.83, "largest_shares": {"N102": 0.51, "N98": 0.16}}], "included_correction_for_periodic_images_eV": 0.0, "near_atoms_angstrom": {"N99": [-1.34, 1.31, -0.88], "N102": [1.98, 0.53, -0.85], "N98": [-0.42, -2.05, -0.81], "N131": [-0.11, 0.09, 2.62], "Ga111": [-2.99, 0.76, -0.24], "Ga117": [-0.88, 2.97, -0.15], "Ga110": [-2.19, -2.33, -0.12], "Ga119": [2.21, 2.31, -0.15], "Ga118": [3.1, -0.81, -0.03], "Al113": [0.93, -3.1, 0.01], "Ga147": [1.83, 0.54, 2.61], "Al84": [-1.3, 1.25, -2.71], "Ga83": [-0.43, -1.77, -2.74], "Ga87": [1.74, 0.5, -2.77], "Ga143": [-0.49, -1.87, 2.76], "Al144": [-1.56, 1.39, 2.65], "N71": [-0.02, 0.01, -3.41]}}, "change of HSE06's formation energy in a cell of twice the area, eV": 0.0, "higher_forms_without_the_electronic_search": {"HSE06": [{"eV_higher": 0.02, "net_spin_moment_mu_B": 1}], "r²SCAN": [{"eV_higher": 0.07, "net_spin_moment_mu_B": 1}, {"eV_higher": 0.11, "net_spin_moment_mu_B": 3, "new_bonds_angstrom": {"N99–Al144": 2.08}, "broken_bonds_angstrom": {"Al144–O154": 3.81}}]}}, {"charge": "−1", "formation_energy_eV": {"HSE06": 10.4, "HISS": 10.94, "r²SCAN": 9.68}, "in_HSE06": {"net_spin_moment_mu_B": 2, "atoms": [{"atom": "N102", "bonds_angstrom": {"Ga119": 1.922, "Ga87": 1.924, "Ga118": 1.935}, "bond_angles_degrees": [112.9, 116.5, 118.2], "iao_charge": -0.58, "iao_charge_in_the_clean_stack": -0.91}, {"atom": "N99", "bonds_angstrom": {"Al84": 1.934, "Ga117": 1.94, "Ga111": 1.94, "Al144": 2.042}, "bond_angles_degrees": [82.0, 82.5, 101.4, 104.0, 118.8, 169.7], "iao_charge": -0.97, "iao_charge_in_the_clean_stack": -0.96}, {"atom": "N98", "bonds_angstrom": {"Al113": 1.822, "Ga110": 1.863, "Ga83": 1.881}, "bond_angles_degrees": [108.6, 113.1, 116.4], "iao_charge": -0.96, "iao_charge_in_the_clean_stack": -0.95}, {"atom": "N131", "bonds_angstrom": {"Al144": 1.892, "Ga147": 1.966, "Ga143": 1.986}, "bond_angles_degrees": [116.4, 121.3, 122.2], "iao_charge": -0.63, "iao_charge_in_the_clean_stack": -0.94}, {"atom": "Al144", "bonds_angstrom": {"N126": 1.885, "N131": 1.892, "N132": 1.901, "N99": 2.042}, "bond_angles_degrees": [95.5, 96.0, 113.5, 113.7, 115.7, 119.8], "iao_charge": 1.15, "iao_charge_in_the_clean_stack": 1.19}, {"atom": "O154", "bonds_angstrom": {"Si178": 1.599, "Ga142": 1.826}, "bond_angles_degrees": [159.5], "iao_charge": -0.88, "iao_charge_in_the_clean_stack": -0.86}, {"atom": "Ga150", "bonds_angstrom": {"N129": 1.906, "N135": 1.91, "N134": 1.921}, "bond_angles_degrees": [111.0, 113.8, 114.6], "iao_charge": 0.94, "iao_charge_in_the_clean_stack": 0.94}, {"atom": "O243", "bonds_angstrom": {"Si185": 1.678, "Si204": 1.706}, "bond_angles_degrees": [140.2], "iao_charge": -0.86, "iao_charge_in_the_clean_stack": -0.83}], "distances_across_the_defect_angstrom": {"N99–N131": 3.4, "N99–N98": 3.42, "N102–N98": 3.44, "N102–N99": 3.46, "N98–N131": 3.47, "N102–N131": 3.62}, "new_bonds_angstrom": {"N99–Al144": 2.04}, "broken_bonds_angstrom": {"Al144–O154": 3.86, "Ga150–O243": 2.54}, "largest_move_of_a_host_atom_angstrom": {"within 5 Å": 1.15, "beyond": 1.0}, "hirshfeld_spins": {"N131": 0.79, "N102": 0.75}, "hyperfine_couplings_MHz": [{"atom": "N102", "isotope": "N-14", "isotropic": 18.2, "principal_values": [-1.3, -1.2, 57.2]}, {"atom": "N131", "isotope": "N-14", "isotropic": 15.0, "principal_values": [-5.1, -4.6, 54.6]}, {"atom": "Al144", "isotope": "Al-27", "isotropic": -17.3, "principal_values": [-18.1, -17.4, -16.5]}, {"atom": "N98", "isotope": "N-14", "isotropic": 5.8, "principal_values": [3.5, 3.8, 10.2]}], "localised_orbitals": [{"eV": 0.72, "spin": "up", "filling": 1.0, "share_on_the_near_atoms": 0.75, "largest_shares": {"N98": 0.59}}, {"eV": 0.95, "spin": "down", "filling": 1.0, "share_on_the_near_atoms": 0.77, "largest_shares": {"N98": 0.56}}, {"eV": 2.44, "spin": "down", "filling": 0.0, "share_on_the_near_atoms": 0.86, "largest_shares": {"N131": 0.37, "N102": 0.3, "N98": 0.07}}, {"eV": 2.78, "spin": "down", "filling": 0.0, "share_on_the_near_atoms": 0.87, "largest_shares": {"N102": 0.39, "N131": 0.37}}], "included_correction_for_periodic_images_eV": 0.16, "near_atoms_angstrom": {"N99": [-1.27, 1.36, -0.63], "N98": [-0.31, -1.92, -0.73], "Al144": [-1.12, 1.19, 1.4], "N131": [0.12, -0.03, 2.15], "N102": [2.09, 0.55, -0.84], "Ga110": [-2.04, -2.28, -0.13], "Al84": [-1.21, 1.25, -2.56], "Ga83": [-0.35, -1.77, -2.6], "Al113": [0.94, -3.05, -0.03], "Ga111": [-3.09, 0.77, -0.27], "Ga147": [1.97, 0.51, 2.55], "Ga119": [2.3, 2.33, -0.16], "Ga143": [-0.39, -1.87, 2.69], "Ga118": [3.19, -0.82, -0.04], "Ga117": [-0.8, 3.2, -0.25], "Ga87": [1.82, 0.5, -2.74], "N71": [0.04, 0.04, -3.34], "N126": [-2.92, 0.7, 1.7], "N132": [-0.76, 3.03, 1.72], "N134": [2.36, 2.27, 1.76], "Ga142": [-4.14, 2.02, 2.55], "Ga150": [4.12, 2.81, 2.3], "Si204": [2.02, 2.38, 4.92], "O154": [-3.63, 1.7, 4.28], "N135": [5.5, 1.55, 1.9], "Si178": [-2.72, 1.27, 5.52], "N129": [4.5, 4.58, 1.7], "O243": [3.6, 3.02, 4.77], "Si185": [4.4, 4.49, 4.83]}}, "change of HSE06's formation energy in a cell of twice the area, eV": 0.0, "higher_forms_without_the_electronic_search": {"HSE06": [{"eV_higher": 0.2, "net_spin_moment_mu_B": 2}], "r²SCAN": [{"eV_higher": 0.14, "net_spin_moment_mu_B": 2}, {"eV_higher": 0.84, "net_spin_moment_mu_B": 0}]}}, {"charge": "−2", "formation_energy_eV": {"HSE06": 12.42, "HISS": 13.49, "r²SCAN": 11.2}, "in_HSE06": {"net_spin_moment_mu_B": 1, "atoms": [{"atom": "N102", "bonds_angstrom": {"Ga87": 1.916, "Ga119": 1.921, "Ga118": 1.935}, "bond_angles_degrees": [113.7, 115.8, 119.3], "iao_charge": -0.57, "iao_charge_in_the_clean_stack": -0.91}, {"atom": "N99", "bonds_angstrom": {"Al84": 1.894, "Ga111": 1.912, "Ga117": 1.912, "Al144": 2.243}, "bond_angles_degrees": [80.6, 80.8, 103.6, 106.3, 117.8, 168.2], "iao_charge": -0.98, "iao_charge_in_the_clean_stack": -0.96}, {"atom": "N98", "bonds_angstrom": {"Al113": 1.813, "Ga110": 1.852, "Ga83": 1.854}, "bond_angles_degrees": [110.4, 113.2, 118.8], "iao_charge": -0.98, "iao_charge_in_the_clean_stack": -0.95}, {"atom": "N131", "bonds_angstrom": {"Al144": 1.778, "Ga147": 1.862, "Ga143": 1.877}, "bond_angles_degrees": [116.2, 121.8, 121.9], "iao_charge": -1.0, "iao_charge_in_the_clean_stack": -0.94}, {"atom": "Al144", "bonds_angstrom": {"N131": 1.778, "N126": 1.905, "N132": 1.921, "N99": 2.243}, "bond_angles_degrees": [90.6, 90.7, 111.7, 118.0, 119.3, 119.8], "iao_charge": 1.13, "iao_charge_in_the_clean_stack": 1.19}, {"atom": "O154", "bonds_angstrom": {"Si178": 1.597, "Ga142": 1.836}, "bond_angles_degrees": [159.4], "iao_charge": -0.88, "iao_charge_in_the_clean_stack": -0.86}], "distances_across_the_defect_angstrom": {"N99–N98": 3.47, "N102–N99": 3.48, "N99–N131": 3.48, "N102–N98": 3.49, "N98–N131": 3.59, "N102–N131": 3.67}, "new_bonds_angstrom": {"N99–Al144": 2.24}, "broken_bonds_angstrom": {"Al144–O154": 3.77}, "largest_move_of_a_host_atom_angstrom": {"within 5 Å": 1.03, "beyond": 0.98}, "hirshfeld_spins": {"N102": 0.76}, "hyperfine_couplings_MHz": [{"atom": "N102", "isotope": "N-14", "isotropic": 37.4, "principal_values": [-1.9, -1.9, 116.2]}, {"atom": "Ga87", "isotope": "Ga-69", "isotropic": -106.8, "principal_values": [-113.1, -109.1, -98.3]}, {"atom": "Ga119", "isotope": "Ga-69", "isotropic": -101.2, "principal_values": [-103.3, -101.7, -98.6]}, {"atom": "Ga118", "isotope": "Ga-69", "isotropic": -96.4, "principal_values": [-97.8, -97.0, -94.4]}], "localised_orbitals": [{"eV": 1.29, "spin": "up", "filling": 1.0, "share_on_the_near_atoms": 0.79, "largest_shares": {"N98": 0.3, "N131": 0.29, "N99": 0.09}}, {"eV": 1.32, "spin": "down", "filling": 1.0, "share_on_the_near_atoms": 0.79, "largest_shares": {"N98": 0.29, "N131": 0.28, "N99": 0.1}}, {"eV": 1.59, "spin": "up", "filling": 1.0, "share_on_the_near_atoms": 0.84, "largest_shares": {"N131": 0.41, "N98": 0.32}}, {"eV": 1.66, "spin": "down", "filling": 1.0, "share_on_the_near_atoms": 0.84, "largest_shares": {"N131": 0.41, "N98": 0.33}}, {"eV": 3.12, "spin": "down", "filling": 0.0, "share_on_the_near_atoms": 0.83, "largest_shares": {"N102": 0.69}}], "included_correction_for_periodic_images_eV": 0.59, "near_atoms_angstrom": {"N99": [-1.29, 1.36, -0.68], "N98": [-0.33, -1.97, -0.77], "N131": [0.11, -0.01, 2.2], "Al144": [-1.08, 1.14, 1.54], "N102": [2.09, 0.55, -0.84], "Ga110": [-2.04, -2.28, -0.13], "Al84": [-1.22, 1.25, -2.57], "Ga111": [-3.06, 0.78, -0.25], "Al113": [0.92, -3.04, -0.03], "Ga83": [-0.36, -1.78, -2.62], "Ga147": [1.86, 0.49, 2.56], "Ga143": [-0.37, -1.76, 2.67], "Ga119": [2.29, 2.32, -0.14], "Ga117": [-0.81, 3.16, -0.24], "Ga118": [3.18, -0.82, -0.01], "Ga87": [1.8, 0.49, -2.74], "N71": [0.03, 0.03, -3.36], "N126": [-2.93, 0.71, 1.7], "N132": [-0.78, 3.03, 1.72], "Ga142": [-4.14, 2.01, 2.55], "O154": [-3.61, 1.72, 4.28], "Si178": [-2.7, 1.26, 5.51]}}, "change of HSE06's formation energy in a cell of twice the area, eV": -0.04, "higher_forms_without_the_electronic_search": {"r²SCAN": [{"eV_higher": 0.12, "net_spin_moment_mu_B": 1}, {"eV_higher": 0.36, "net_spin_moment_mu_B": 1, "new_bonds_angstrom": {"Al84–N98": 1.91, "Al84–N102": 1.89, "N99–Al144": 1.94}, "broken_bonds_angstrom": {"N66–Al84": 3.98, "N72–Al84": 3.86, "Al144–O154": 3.69, "Ga150–O243": 2.9}}]}}, {"charge": "−3", "formation_energy_eV": {"HSE06": 14.92, "HISS": 16.4, "r²SCAN": 13.21}, "in_HSE06": {"net_spin_moment_mu_B": 0, "atoms": [{"atom": "N102", "bonds_angstrom": {"Al84": 1.881, "Ga119": 1.928, "Ga87": 1.949, "Ga118": 1.951}, "bond_angles_degrees": [87.1, 107.7, 108.6, 111.0, 117.9, 122.0], "iao_charge": -0.93, "iao_charge_in_the_clean_stack": -0.91}, {"atom": "N99", "bonds_angstrom": {"Al84": 1.82, "Ga111": 1.911, "Ga117": 1.919, "Al144": 1.976}, "bond_angles_degrees": [89.2, 89.2, 112.4, 114.9, 118.9, 121.4], "iao_charge": -1.01, "iao_charge_in_the_clean_stack": -0.96}, {"atom": "N98", "bonds_angstrom": {"Al84": 1.9, "Al113": 1.906, "Ga110": 1.936, "Ga83": 1.975}, "bond_angles_degrees": [85.8, 107.2, 108.1, 112.3, 116.8, 123.9], "iao_charge": -0.97, "iao_charge_in_the_clean_stack": -0.95}, {"atom": "N131", "bonds_angstrom": {"Al144": 1.792, "Ga147": 1.867, "Ga143": 1.868}, "bond_angles_degrees": [117.3, 121.1, 121.4], "iao_charge": -1.02, "iao_charge_in_the_clean_stack": -0.94}, {"atom": "N66", "bonds_angstrom": {"Al51": 1.803, "Al81": 1.803, "Ga82": 1.857}, "bond_angles_degrees": [113.8, 116.2, 116.6], "iao_charge": -1.06, "iao_charge_in_the_clean_stack": -1.01}, {"atom": "Al84", "bonds_angstrom": {"N99": 1.82, "N102": 1.881, "N98": 1.9, "N71": 2.156}, "bond_angles_degrees": [93.3, 94.0, 113.1, 115.2, 117.3, 120.0], "iao_charge": 1.14, "iao_charge_in_the_clean_stack": 1.07}, {"atom": "N72", "bonds_angstrom": {"Al79": 1.803, "Ga57": 1.854, "Ga77": 1.856}, "bond_angles_degrees": [110.4, 113.5, 118.2], "iao_charge": -0.99, "iao_charge_in_the_clean_stack": -0.96}, {"atom": "Al144", "bonds_angstrom": {"N131": 1.792, "N126": 1.914, "N132": 1.922, "N99": 1.976}, "bond_angles_degrees": [91.9, 92.0, 110.6, 113.9, 118.9, 120.8], "iao_charge": 1.12, "iao_charge_in_the_clean_stack": 1.19}], "distances_across_the_defect_angstrom": {"N99–N131": 3.1, "N102–N99": 3.13, "N102–N98": 3.15, "N99–N98": 3.18, "N98–N131": 3.57, "N102–N131": 3.58}, "new_bonds_angstrom": {"Al84–N98": 1.9, "Al84–N102": 1.88, "N99–Al144": 1.98}, "broken_bonds_angstrom": {"N66–Al84": 4.07, "N72–Al84": 3.96, "Al144–O154": 3.71, "Ga150–O243": 2.88}, "largest_move_of_a_host_atom_angstrom": {"within 5 Å": 2.41, "beyond": 1.04}, "localised_orbitals": [{"eV": 1.65, "spin": "both", "filling": 1.0, "share_on_the_near_atoms": 0.42, "largest_shares": {"N131": 0.33, "N66": 0.22, "N72": 0.14}}, {"eV": 1.69, "spin": "both", "filling": 1.0, "share_on_the_near_atoms": 0.41, "largest_shares": {"N131": 0.32, "N72": 0.28, "N66": 0.08}}], "included_correction_for_periodic_images_eV": 1.24, "near_atoms_angstrom": {"Al84": [0.02, 0.04, -1.05], "N99": [-1.15, 1.21, -0.3], "N98": [-0.32, -1.81, -0.81], "N102": [1.84, 0.49, -0.85], "N131": [0.1, -0.02, 2.25], "Al144": [-1.12, 1.16, 1.67], "Ga110": [-2.07, -2.3, -0.14], "Ga111": [-3.01, 0.76, -0.25], "Al113": [0.93, -3.03, -0.04], "Ga119": [2.26, 2.25, -0.2], "Ga117": [-0.78, 3.09, -0.24], "N71": [0.17, -0.12, -3.2], "Ga118": [3.13, -0.76, -0.08], "Ga147": [1.86, 0.5, 2.58], "Ga143": [-0.38, -1.77, 2.7], "Ga83": [-0.36, -1.92, -2.78], "Ga87": [1.95, 0.5, -2.79], "N126": [-2.97, 0.7, 1.76], "N132": [-0.79, 3.05, 1.78], "Al81": [-3.45, -1.01, -2.76], "Al79": [0.95, 3.55, -2.71], "N72": [-0.71, 3.21, -3.31], "N66": [-3.22, 0.64, -3.45], "Ga82": [-4.28, 1.99, -2.74], "Ga77": [-2.1, 4.28, -2.7], "Ga57": [-0.81, 3.0, -5.14], "Al51": [-3.02, 0.73, -5.23]}}, "change of HSE06's formation energy in a cell of twice the area, eV": 0.01, "higher_forms_without_the_electronic_search": {"HSE06": [{"eV_higher": 0.09, "net_spin_moment_mu_B": 0, "new_bonds_angstrom": {"N99–Al144": 2.21}, "broken_bonds_angstrom": {"Al144–O154": 3.82, "Ga150–O243": 2.87}}], "r²SCAN": [{"eV_higher": 0.06, "net_spin_moment_mu_B": 0, "new_bonds_angstrom": {"N99–Al144": 2.21}, "broken_bonds_angstrom": {"Al144–O154": 3.83, "Ga150–O243": 2.89}}, {"eV_higher": 0.26, "net_spin_moment_mu_B": 0}]}}], "agreement_of_the_functionals": {"formation_energies_of_one_sign": "8 of 8"}, "run_times": ["r²SCAN relaxation in our DFT code, 32 runs (265 to 266 atoms): 43 to 1,300 s each on 16 vCPUs (AMD EPYC, AMD EPYC 9755, Intel Xeon, Intel Xeon 6975P-C).", "search of the defect's forms with the learned potential PET-MAD, 2 runs (265 atoms): 301 to 345 s each on 16 vCPUs (AMD EPYC).", "r²SCAN single point with a search for lower states in our DFT code, 9 runs (265 to 266 atoms): 146 to 1,279 s each on 16 vCPUs (AMD EPYC, Intel Xeon).", "r²SCAN rough single points on the proposed forms in our DFT code, 6 runs (265 atoms): 113 to 321 s each on 16 vCPUs (AMD EPYC, Intel Xeon).", "relaxations with a learned potential, and not DFT, 16 runs (265 atoms): 6 to 25 s each on one shared H100.", "r²SCAN relaxation in our DFT code, 27 runs (265 to 266 atoms): 12 to 44 s each on one H100.", "HSE06 relaxation in our DFT code, 24 runs (265 to 531 atoms): 17 to 113 s each on one H100.", "HSE06 single point with a search for lower states in our DFT code (266 atoms): 35 s on one H200.", "HSE06 single point with a search for lower states in our DFT code, 21 runs (265 atoms): 38 to 160 s each on one H100.", "HISS single point with a search for lower states in our DFT code, 9 runs (265 to 266 atoms): 54 to 132 s each on one H100.", "TASK single point with a search for lower states in our DFT code, 8 runs (265 atoms): 13 to 37 s each on one H100.", "TASK single point with a search for lower states in our DFT code (266 atoms): 122 s on 16 vCPUs (AMD EPYC).", "HSE06 relaxation in our DFT code (532 atoms): 41 s on one H200."]}